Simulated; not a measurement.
{"formula": "Ba4MgPu3O12", "space_group": "C2/m", "property": "refractive index and optical absorption", "method": {"name": "r²SCAN by independent particles, moved to HSE06's gap, without excitons, local fields, phonons or spin–orbit coupling", "program": "dft", "known_error": "We have no test on magnets, and in our tests on 54 other crystals with direct gaps over 1.2 eV, it missed the refractive index measured below the gap by 3% on average."}, "notes": ["Spin–orbit coupling, which is left out, splits a partly filled f shell, and may change the gap and this spectrum markedly.", "The onsets share the error of HSE06's gap. We have no test on such magnets, and in our tests on four magnetic dioxides of actinides HSE06 missed the measured gap by 0.3 eV on average.", "The remaining notes are on the crystal's structure and ground state.", "A partly filled 5f shell has several states in r²SCAN, and a calculation can end in one that is up to 0.1 eV per atom above the lowest, with another gap and another ranking of the magnetic orders. An order of the 5f electrons can distort a crystal far more here than it really does: in our tests it strained a cubic one by 3.5%.", "r²SCAN puts the filled 5f levels of plutonium too high and the empty ones too low, so the real gap may be much wider than r²SCAN's, as it was by 1.5 to 2 eV in our tests of three dioxides.", "With spin–orbit coupling a gap in r²SCAN is usually too narrow, so it needn't be nearer the real one than the gap without.", "r²SCAN can choose the wrong magnetic order, or give one to a crystal that really has none."], "caution": "Some of these results are doubtful; see the notes after them.", "structure": {"cell": {"a": 8.569, "b": 12.228, "c": 7.43, "beta": 125.18}, "sites": [["Ba", "2a", 0, 0, 0], ["Ba", "2b", 0, 0.5, 0], ["Ba", "4f", 0.25, 0.25, 0.5], ["Mg", "2c", 0, 0, 0.5], ["Pu", "2d", 0, 0.5, 0.5], ["Pu", "4e", 0.25, 0.25, 0], ["O", "4g", 0, 0.2761, 0], ["O", "4i", 0.269, 0, 0.5389], ["O", "8j", 0.1076, 0.1302, 0.7575], ["O", "8j", 0.154, 0.3716, 0.7535]], "relaxed_in": "r²SCAN", "starting_structure": "a calculated one from the Alexandria database"}, "values": {"refractive_index_at_long_wavelengths": 2.13, "electronic_permittivity": 4.55, "refractive_index_at_589_nm": 2.3, "refractive_index_at_589_nm_by_polarisation": {"along a": 2.09, "along b": 2.39, "perpendicular to the ab plane": 2.41}, "birefringence_at_long_wavelengths": 0.146, "birefringence_at_589_nm": 0.321, "abbe_number": null, "onset_of_direct_absorption_at_1_per_μm_eV": 2.31, "onset_above_band_gap_eV": 0.01, "onset_of_direct_absorption_at_10_per_μm_eV": 2.57, "direct_absorption_at_589_nm_per_μm": 0, "efficiency_of_an_ideal_solar_cell_0.5_μm_thick_by_direct_absorption_percent": 12.7}, "ground_state": {"method": "r²SCAN", "program": "dft", "energy_above_hull_meV_per_atom": 19, "magnetic_order": "antiferromagnetic"}, "notes_on_the_results": {"notes": ["Every transition is moved up by 1.66 eV, which makes the least direct gap 2.31 eV, as in HSE06. That is also its band gap, to within 0.02 eV. The calculated cell, of 40 atoms, is nearly 8 copies of a smaller one, whose bands it folds together, so the least direct gap here may be an indirect gap of that smaller cell.", "The transition across r²SCAN's least direct gap is forbidden or nearly so: its Kane energy 2|p|²/m is under 0.01 eV. No transition at that point up to 3.0 eV higher has a mean Kane energy of 1 eV.", "Some polarisation reaches 1 per μm at 2.31 eV, and at 2.97 eV all of them do, a spread of 0.66 eV. The first polarisation lies along b and the last at 6° from a, 90° apart. In between, the strongest absorption falls back to 0.01 per μm, at 2.70 eV.", "Up to 9 eV, the mean ε₂, smoothed by 0.1 eV, has peaks of 3.2 at 2.9 eV, 2.0 at 5.1 eV and 4.6 at 7.2 eV.", "The mean index rises by 0.5208 from 656 to 486 nm, for an Abbe number of 2.5, which doesn't count, since the crystal absorbs at or near those wavelengths.", "Sunlight (AM1.5G) offers 8.9 mA/cm² above the band gap of 2.30 eV, of which a film 500 nm thick on a mirror, with no reflection at its front, absorbs 6.9. With only the radiative loss of a perfect absorber with that gap, a film's efficiency would be 12.7%. That is as uncertain as the absorption near the edge.", "The shift exceeds the gap that it corrects, so the strength of the absorption near the edge is uncertain. Where that absorption is strong, the index is uncertain too, even at long wavelengths. In a magnet one shift for all transitions is crude, and those within an ion's own shell, which colour many such crystals, are missing. With Pu, spin–orbit coupling could lower the edge by anything from almost nothing to about 1.2 eV, and no value from this spectrum is corrected for that. If p, d or f levels of Pu form a band edge, spin–orbit coupling mixes them, which can brighten a weak or forbidden transition, though not one that parity forbids, and can shrink the spread between polarisations. r²SCAN misplaces the f levels of Pu, so the transitions from or to them are unreliable.", "The remaining notes are on the crystal's structure and ground state.", "The crystal's relaxation began in space group Im-3m with 20 atoms in the primitive cell, and didn't keep that symmetry.", "The ground state's moments on plutonium are the spins alone, without the orbital moments that spin–orbit coupling brings. The real moments on plutonium, and their order, may be quite different, or they may vanish.", "The ground state's band edges weren't searched for again with spin–orbit coupling, so its gap with that may be too wide."]}, "run_times": {"this_property": ["HSE06 single point with band energies, 2 runs (40 atoms, 18 k-points, bands at 5 k-points, spin-polarised): 48 to 60 min each on 32 vCPUs (Intel Xeon).", "PBEsol+U single point, 2 runs (40 atoms, 4 k-points, spin-polarised): 21 to 28 s each on 4 vCPUs (AMD EPYC).", "PBEsol+U search for the lowest filling of the orbitals (40 atoms, 4 k-points, spin-polarised, light settings): 10 min on 4 vCPUs (Intel Xeon).", "r²SCAN single point with independent-particle optics, 2 runs (40 atoms, 54 k-points, spin-polarised): 5.6 min (1 k-point for the optics, 165 empty bands) and 2.8 h (242 empty bands, k·p interpolation between the k-points) on 16 vCPUs (Intel Xeon).", "Together these used 106 vCPU-hours."]}}